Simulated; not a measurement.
{"formula": "IrZnGa4", "space_group": "I4/mcm", "property": "optical response and colour of a metal", "method": {"name": "r²SCAN", "program": "dft", "known_error": "In our tests on 21 metals, its reflectance near 633 nm missed the measured one by 4 percentage points in the median, but by 19 to 28 in copper, TiN and AuAl₂, and in an earlier test by 38 in VN."}, "notes": ["The spectrum is that of independent particles, without local fields or spin–orbit coupling. The free electrons' damping isn't calculated, but taken as 0.1 eV. The transitions between bands are smeared by 0.1 eV, and their lifetimes, which would smooth peaks and dips, are left out.", "A reflectance is a flat surface's at normal incidence, and the colour is that of its mirror reflection in daylight. They and ε are means over polarisations. The film is free-standing and has that mean ε, and the sunlight is AM1.5G. The sphere is far smaller than the wavelength, and a value for a range is a mean over photon energy. The dip is the lowest clear local minimum from 390 to 750 nm, and its place is only rough.", "The lowest plasmon is taken as the first energy at which ε₁ rises through zero with an ε₂ under 2, or under 5 if that zero is sharp. The strongest peak of energy loss can lie far higher. Over 8 eV ε₁ often grazes zero, so the plasmon can be many eV wide, and another zero could have counted. Its energy hasn't been tested against measurement."], "structure": {"cell": {"a": 6.31, "c": 9.888}, "sites": [["Ir", "4a", 0, 0, 0.25], ["Zn", "4c", 0, 0, 0], ["Ga", "16l", 0.1494, 0.6494, 0.1415]], "relaxed_in": "r²SCAN", "starting_structure": "a calculated one from the Alexandria database"}, "values": {"unscreened_plasma_energy_of_free_electrons_eV": 4.72, "polarisation_of_plasmon_and_onset": "none, as they are those of the mean ε", "lowest_plasmon_eV": 14.91, "interband_onset_eV": null, "reflectance_percent": {"450 nm": 44, "550 nm": 45, "633 nm": 54, "650 nm": 56}, "permittivity_at_633_nm": {"ε1": -3.7, "ε2": 15}, "dip_in_reflectance": {"wavelength_nm": 520, "reflectance_percent": 41}, "interband_ε2": {"0.5 eV": 75, "0.75 eV": 63, "1 eV": 47, "1.25 eV": 25, "1.5 eV": 20, "2 eV": 15, "3 eV": 18, "5 eV": 10}, "plasmonic_quality_−ε1/ε2_at_633_nm": 0.25, "colour_CIELAB": {"L*": 74, "a*": 8, "b*": 2, "C*": 8}, "sunlight_absorbed_by_an_opaque_piece_percent": 39, "daylight_through_a_10_nm_film_percent": 33, "width_of_hyperbolic_range_eV": 0.0, "absorption_of_a_small_sphere_in_water_um2_per_um3": {"400 to 700 nm": 15, "700 to 1350 nm": 5.3}, "mean_interband_ε2_from_800_to_2500_nm": 44}, "ground_state": {"method": "r²SCAN", "program": "dft", "energy_above_hull_meV_per_atom": 38, "magnetic_order": "none"}, "notes_on_the_results": {"notes": ["The free electrons' plasma energy is 4.72 eV (4.7 across c and 4.8 along c). The mean ε₁ first rises through zero at 2.26 eV, but with an ε₂ of 12 that is too damped to count as a plasmon. The lowest zero that is sharp, or has little loss, is the plasmon at 14.91 eV.", "Up to 8 eV, the mean ε₂ of the transitions between bands has a local peak of 18 at 3.3 eV. It is already over 1 at 0.3 eV, the lowest energy that is looked at, so no onset is given. A clear window, in which it stays under 1 just above the plasmon, is looked for only where the plasmon lies under 5 eV.", "At 633 nm, depending on the polarisation, it reflects 52% across c and 59% along c, a contrast of 6 points by the unrounded values.", "Between 0.5 and 5 eV, a small sphere of it in water absorbs with its most prominent peak at 2.24 eV, where its cross-section for each volume is 19 μm² per μm³ and ε is −0.04 + 11i for the polarisation that absorbs most. By 5 eV that cross-section has risen further, to 51. The sphere's plasmon needs ε₁ near −3.5 and a small ε₂.", "From 2.92 eV to 3.48 eV, ε₁ is negative for one polarisation and positive for another, and that is the widest of several such stretches. But to count as hyperbolic it has to be larger in size than ε₂ in both, and no such range is 0.05 eV wide. Within that stretch it comes nearest at 3.36 eV, where ε is 2.5 + 20i across c and −2.1 + 16i along c."]}, "run_times": {"this_property": ["r²SCAN single point with independent-particle optics (12 atoms, 7×7×7 k-mesh, 152 bands, k·p interpolation between the k-points): 53 s on 4 vCPUs (AMD EPYC)."]}}